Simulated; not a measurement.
{"formula": "La2Pd2GeP", "space_group": "P-6m2", "property": "Bader charges", "method": {"name": "r²SCAN, with Bader's analysis of the density", "program": "our DFT code", "known_error": "In our tests on over 100 crystals, our DFT code's and VASP's mean charges of an element differed by 0.01 e in the median, and by about 0.3 e at most, in perchlorates, where our DFT code's match a calculation with all the electrons."}, "notes": ["Sites are numbered by element in the order of the structure's list, and are given only where an element's atoms differ by 0.05 e or more.", "A Bader charge is not an oxidation state: in a salt it's usually smaller, and in an alloy it also counts how the atoms share the space.", "Our own script averages the atoms' charges, and gives any maximum of the density on a bond between two like atoms of a non-metal or metalloid to those atoms.", "Electrons between the atoms, as in an electride, count as an atom's unless the density has a maximum there."], "structure": {"cell": {"a": 4.309, "c": 8.266}, "sites": [["La", "2g", 0, 0, 0.2427], ["Pd", "1c", "1/3", "2/3", 0], ["Pd", "1f", "2/3", "1/3", 0.5], ["Ge", "1d", "1/3", "2/3", 0.5], ["P", "1e", "2/3", "1/3", 0]], "relaxed_in": "r²SCAN", "starting_structure": "a calculated one from the Open Quantum Materials Database"}, "values": {"mean_charges_e": {"La": 1.65, "Pd": -0.75, "Ge": -0.71, "P": -1.07}, "charges_of_unlike_sites_e": {"Pd1": -0.61, "Pd2": -0.9}, "mean_basin_volumes_Å3": {"La": 21.6, "Pd": 22.0, "Ge": 23.0, "P": 22.6}}, "ground_state": {"method": "r²SCAN", "program": "our DFT code", "energy_above_hull_meV_per_atom": 11, "magnetic_order": "none"}, "run_times": {"this_property": ["Our DFT code, r²SCAN single point with Bader charges (6 atoms, 864 k-points): 27 s on 4 vCPUs (AMD EPYC)."]}}